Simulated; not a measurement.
{"formula": "Mo3PdPtN", "space_group": "P2_13", "property": "optical response and colour of a metal", "method": {"name": "r²SCAN", "program": "dft", "known_error": "In our tests on 21 metals, its reflectance near 633 nm missed the measured one by 4 percentage points in the median, but by 19 to 28 in copper, TiN and AuAl₂, and in an earlier test by 38 in VN."}, "notes": ["The spectrum is that of independent particles, without local fields or spin–orbit coupling. The free electrons' damping isn't calculated, but taken as 0.1 eV. The transitions between bands are smeared by 0.1 eV, and their lifetimes, which would smooth peaks and dips, are left out.", "A reflectance is a flat surface's at normal incidence, and the colour is that of its mirror reflection in daylight. They and ε are means over polarisations. The film is free-standing and has that mean ε, and the sunlight is AM1.5G. The sphere is far smaller than the wavelength, and a value for a range is a mean over photon energy.", "The lowest plasmon is taken as the first energy at which ε₁ rises through zero with an ε₂ under 2, or under 5 if that zero is sharp. The strongest peak of energy loss can lie far higher. Over 8 eV ε₁ often grazes zero, so the plasmon can be many eV wide, and another zero could have counted. Its energy hasn't been tested against measurement."], "structure": {"cell": {"a": 6.837}, "sites": [["Mo", "12b", 0.0464, 0.1222, 0.8023], ["Pd", "4a", 0.1923, 0.1923, 0.1923], ["Pt", "4a", 0.5589, 0.5589, 0.5589], ["N", "4a", 0.8737, 0.8737, 0.8737]], "relaxed_in": "r²SCAN", "starting_structure": "a calculated one from the Materials Project"}, "values": {"unscreened_plasma_energy_of_free_electrons_eV": 1.36, "lowest_plasmon_eV": 20.38, "interband_onset_eV": null, "reflectance_percent": {"450 nm": 64, "550 nm": 65, "633 nm": 65, "650 nm": 65}, "permittivity_at_633_nm": {"ε1": 0.3, "ε2": 43}, "interband_ε2": {"0.5 eV": 135, "0.75 eV": 75, "1 eV": 69, "1.25 eV": 52, "1.5 eV": 51, "2 eV": 43, "3 eV": 25, "5 eV": 10}, "colour_CIELAB": {"L*": 84, "a*": 0, "b*": 1, "C*": 1}, "sunlight_absorbed_by_an_opaque_piece_percent": 34, "daylight_through_a_10_nm_film_percent": 10, "absorption_of_a_small_sphere_in_water_um2_per_um3": {"400 to 700 nm": 8.2, "700 to 1350 nm": 2.6}, "mean_interband_ε2_from_800_to_2500_nm": 69}, "ground_state": {"method": "r²SCAN", "program": "dft", "energy_above_hull_meV_per_atom": 0, "magnetic_order": "none"}, "notes_on_the_results": {"notes": ["The mean ε₁ first rises through zero at 11.95 eV, but with an ε₂ of 2.0 that is too damped to count as a plasmon. With such a loss a zero counts only if its width is under a fifth of its energy, and this one's width is 2.78 eV. The lowest zero that is sharp, or has little loss, is the plasmon at 20.38 eV.", "The mean ε₂ of the transitions between bands is already over 1 at 0.3 eV, the lowest energy that is looked at, so no onset is given. A clear window, in which it stays under 1 just above the plasmon, is looked for only where the plasmon lies under 5 eV.", "The absorption of a small sphere of it in water has no strong, clear peak between 0.5 and 5 eV, but rises to 52 μm² per μm³ by 5 eV. The sphere's plasmon needs ε₁ near −3.5 and a small ε₂."]}, "run_times": {"this_property": ["r²SCAN single point with independent-particle optics (24 atoms, 250 k-points, 368 bands, k·p interpolation between the k-points): 4.6 min on 4 vCPUs (AMD EPYC)."]}}